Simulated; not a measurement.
{"formula": "PdSe2", "space_group": "Pbca", "property": "the band gap in LAK, TASK, mTASK or HLE17, semilocal stand-ins for a hybrid", "method": {"name": "a meta-GGA made for gaps, starting from the crystal as relaxed in r²SCAN+rVV10", "program": "VASP 6.6.1", "settings": {"functional": "LAK"}, "run_in": "LAK", "in_general": "Each meta-GGA is self-consistent on the ground state's structure and magnetic order, without spin–orbit coupling. Against measured gaps, our mean signed errors for s–p semiconductors and for insulators over 4.5 eV were: TASK +0.1 and −0.5 eV, mTASK +0.4 and +0.5, LAK −0.2 and −2.4, HLE17 −0.3 and −1.7, and r²SCAN −0.6 and −2.5. All were low for oxides with empty d shells, and TASK averaged −0.7 in oxides and fluorides. VASP gives the levels, and our own scripts find the band edges. Any check in GPAW calls Libxc through a wrapper of our own for LAK and HLE17, and makes some of its PAW files afresh."}, "structure": {"cell": {"a": 5.772, "b": 5.898, "c": 7.707}, "sites": [["Pd", "4a", 0, 0, 0], ["Se", "8c", 0.1116, 0.1186, 0.4063]], "relaxed_in": "r²SCAN+rVV10", "starting_structure": "a measured one from the Crystallography Open Database"}, "values": {"band_gap_in_LAK_in_eV": 0.12, "excess_of_the_least_direct_gap_over_the_band_gap_in_LAK_in_eV": 0.64}, "notes_on_the_results": {"notes": ["Band gap in LAK, by VASP, on the structure that r²SCAN+rVV10 gave: 0.12 eV, indirect, from Γ to a point near k = (0.36, 0.44, 0.03). The least direct gap is 0.76 eV, at a point near k = (0.24, 0, 0). Here k is in the reciprocal axes of the conventional cell.", "Band gap in r²SCAN+rVV10 itself, by our DFT code in the ground state: none, or under 0.05 eV, as the valence and conduction bands touch or nearly do. The valence bands' top is at Γ, and the conduction bands' bottom at a point near k = (0.36, 0.44, 0)."]}, "run_times": {"this_calculation": ["VASP, LAK ground state and band-edge search (12 atoms, 96 k-points): 8.1 min on 16 vCPUs (Intel Xeon)."]}}